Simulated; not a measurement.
{"formula": "C32H28CuN4O8", "space_group": "P-1", "property": "electric field gradients and quadrupole couplings", "method": {"name": "r²SCAN+rVV10", "program": "dft", "known_error": "In our tests on 74 crystals, none a known magnet or with a U, 83 quadrupole couplings lay typically 10% from the measured ones, but small ones can be far off, and in four salts with nearly degenerate d orbitals Fe's Mössbauer splittings were mostly 1.6 to 3 times too large."}, "notes": ["The gradients are for atoms at rest. Vzz is the tensor's principal value of largest size. A coupling is the size of eQVzz/h, for the isotope's tabulated quadrupole moment Q (Stone, IAEA, INDC(NDS)-0833, 2021). A site's number counts its element's sites in the structure's order.", "The gradients are those of the magnetic state, whose order, uneven filling of the orbitals or slight distortion can give a site a gradient or an asymmetry that the structure's symmetry forbids. Where it makes a site's atoms differ, the largest is given. An NQR line leaves out the hyperfine field of that order, which would split it.", "Our tests had no ²H, and no ¹⁴N in a molecule. Where water or a CH₃, NH₃ or NH₄ group turns, a measured coupling is an average, and can be far smaller.", "The remaining notes are on the crystal's structure and ground state.", "Without a U, the gap in r²SCAN+rVV10 of a compound with moments on an open d shell can be several times too narrow.", "r²SCAN+rVV10 can choose the wrong magnetic order, or give one to a crystal that really has none."], "caution": "Some of these results are doubtful; see the notes after them.", "structure": {"cell": {"a": 6.333, "b": 8.375, "c": 12.777, "alpha": 86.66, "beta": 89.1, "gamma": 84.16}, "sites": [["N", "2i", 0.1557, 0.9052, 0.1301], ["N", "2i", 0.2413, 0.9076, 0.912], ["H", "2i", -0.0231, 0.4593, 0.877], ["H", "2i", 0.0699, 0.3838, 0.2957], ["H", "2i", 0.0747, 0.427, 0.689], ["H", "2i", 0.1012, 0.6397, 0.876], ["H", "2i", 0.1239, 0.1891, 0.4317], ["H", "2i", 0.208, 0.4564, 0.4941], ["H", "2i", 0.2077, 0.6052, 0.6862], ["H", "2i", 0.2226, 0.8277, 0.3876], ["H", "2i", 0.2902, 0.2935, 0.1389], ["H", "2i", 0.383, 0.1047, 0.468], ["H", "2i", 0.395, 0.3902, 0.3979], ["H", "2i", 0.4637, 0.3669, 0.5315], ["H", "2i", 0.4488, 0.2892, 0.7292], ["H", "2i", 0.497, 0.1686, 0.3105], ["Cu", "1a", 0, 0, 0], ["C", "2i", 0.0837, 0.9138, 0.2312], ["C", "2i", 0.0794, 0.5435, 0.7227], ["C", "2i", 0.1093, 0.007, 0.7381], ["C", "2i", 0.1012, 0.5248, 0.8402], ["C", "2i", 0.171, 0.0185, 0.6247], ["C", "2i", 0.2385, 0.8344, 0.3032], ["C", "2i", 0.2565, 0.1988, 0.4836], ["C", "2i", 0.257, 0.9211, 0.8049], ["C", "2i", 0.3061, 0.3098, 0.9337], ["C", "2i", 0.3345, 0.3629, 0.4767], ["C", "2i", 0.3503, 0.8177, 0.136], ["C", "2i", 0.4048, 0.7758, 0.2441], ["C", "2i", 0.4255, 0.8207, 0.9453], ["C", "2i", 0.4426, 0.2242, 0.1433], ["C", "2i", 0.4534, 0.8391, 0.77], ["C", "2i", 0.4788, 0.778, 0.0496], ["O", "2i", 0.1479, 0.2712, 0.9797], ["O", "2i", 0.1822, 0.1712, 0.5907], ["O", "2i", 0.2138, 0.9048, 0.5707], ["O", "2i", 0.3058, 0.4359, 0.865]], "relaxed_in": "r²SCAN+rVV10", "starting_structure": "a measured one from the Crystallography Open Database"}, "values": {"sites": {"N1": {"Vzz_1e21_V_per_m2": 4.36, "asymmetry": 0.47, "isotope": "14N", "quadrupole_coupling_size_MHz": 2.15, "highest_NQR_line_MHz": 1.87}, "N2": {"Vzz_1e21_V_per_m2": 4.49, "asymmetry": 0.36, "isotope": "14N", "quadrupole_coupling_size_MHz": 2.22, "highest_NQR_line_MHz": 1.86}, "H1": {"Vzz_1e21_V_per_m2": 2.66, "asymmetry": 0.07, "isotope": "2H", "quadrupole_coupling_size_MHz": 0.184, "highest_NQR_line_MHz": 0.141}, "H2": {"Vzz_1e21_V_per_m2": 2.84, "asymmetry": 0.04, "isotope": "2H", "quadrupole_coupling_size_MHz": 0.197, "highest_NQR_line_MHz": 0.149}, "H3": {"Vzz_1e21_V_per_m2": 2.75, "asymmetry": 0.03, "isotope": "2H", "quadrupole_coupling_size_MHz": 0.19, "highest_NQR_line_MHz": 0.144}, "H4": {"Vzz_1e21_V_per_m2": 2.67, "asymmetry": 0.09, "isotope": "2H", "quadrupole_coupling_size_MHz": 0.185, "highest_NQR_line_MHz": 0.143}, "H5": {"Vzz_1e21_V_per_m2": 2.65, "asymmetry": 0.07, "isotope": "2H", "quadrupole_coupling_size_MHz": 0.183, "highest_NQR_line_MHz": 0.141}, "H6": {"Vzz_1e21_V_per_m2": 2.81, "asymmetry": 0.03, "isotope": "2H", "quadrupole_coupling_size_MHz": 0.194, "highest_NQR_line_MHz": 0.147}, "H7": {"Vzz_1e21_V_per_m2": 2.79, "asymmetry": 0.03, "isotope": "2H", "quadrupole_coupling_size_MHz": 0.193, "highest_NQR_line_MHz": 0.146}, "H8": {"Vzz_1e21_V_per_m2": 2.87, "asymmetry": 0.07, "isotope": "2H", "quadrupole_coupling_size_MHz": 0.198, "highest_NQR_line_MHz": 0.152}, "H9": {"Vzz_1e21_V_per_m2": 3.03, "asymmetry": 0.06, "isotope": "2H", "quadrupole_coupling_size_MHz": 0.209, "highest_NQR_line_MHz": 0.16}, "H10": {"Vzz_1e21_V_per_m2": 2.69, "asymmetry": 0.1, "isotope": "2H", "quadrupole_coupling_size_MHz": 0.186, "highest_NQR_line_MHz": 0.145}, "H11": {"Vzz_1e21_V_per_m2": 2.8, "asymmetry": 0.04, "isotope": "2H", "quadrupole_coupling_size_MHz": 0.193, "highest_NQR_line_MHz": 0.147}, "H12": {"Vzz_1e21_V_per_m2": 2.83, "asymmetry": 0.04, "isotope": "2H", "quadrupole_coupling_size_MHz": 0.195, "highest_NQR_line_MHz": 0.148}, "H13": {"Vzz_1e21_V_per_m2": 2.99, "asymmetry": 0.06, "isotope": "2H", "quadrupole_coupling_size_MHz": 0.207, "highest_NQR_line_MHz": 0.158}, "H14": {"Vzz_1e21_V_per_m2": 3.05, "asymmetry": 0.06, "isotope": "2H", "quadrupole_coupling_size_MHz": 0.211, "highest_NQR_line_MHz": 0.161}, "Cu": {"Vzz_1e21_V_per_m2": -9.52, "asymmetry": 0.07, "Vzz_axis": "at 90° to its shortest bond (to N)", "isotope": "63Cu", "quadrupole_coupling_size_MHz": 50.7, "highest_NQR_line_MHz": 25.4}, "C1": {"Vzz_1e21_V_per_m2": -2.11, "asymmetry": 0.92}, "C2": {"Vzz_1e21_V_per_m2": 0.62, "asymmetry": 0.69}, "C3": {"Vzz_1e21_V_per_m2": 1.56, "asymmetry": 0.89}, "C4": {"Vzz_1e21_V_per_m2": 5.25, "asymmetry": 0.18}, "C5": {"Vzz_1e21_V_per_m2": 3.29, "asymmetry": 0.99}, "C6": {"Vzz_1e21_V_per_m2": 2.54, "asymmetry": 0.54}, "C7": {"Vzz_1e21_V_per_m2": 5.09, "asymmetry": 0.13}, "C8": {"Vzz_1e21_V_per_m2": -2.17, "asymmetry": 0.86}, "C9": {"Vzz_1e21_V_per_m2": -3.09, "asymmetry": 1.0}, "C10": {"Vzz_1e21_V_per_m2": 0.61, "asymmetry": 0.24}, "C11": {"Vzz_1e21_V_per_m2": -2.15, "asymmetry": 0.89}, "C12": {"Vzz_1e21_V_per_m2": 2.65, "asymmetry": 0.54}, "C13": {"Vzz_1e21_V_per_m2": -2.2, "asymmetry": 0.87}, "C14": {"Vzz_1e21_V_per_m2": 2.7, "asymmetry": 0.54}, "C15": {"Vzz_1e21_V_per_m2": 2.41, "asymmetry": 0.58}, "C16": {"Vzz_1e21_V_per_m2": 1.65, "asymmetry": 0.72}, "O1": {"Vzz_1e21_V_per_m2": -14.7, "asymmetry": 0.09, "isotope": "17O", "quadrupole_coupling_size_MHz": 9.1, "highest_NQR_line_MHz": 2.73}, "O2": {"Vzz_1e21_V_per_m2": 15.0, "asymmetry": 0.32, "isotope": "17O", "quadrupole_coupling_size_MHz": 9.31, "highest_NQR_line_MHz": 2.74}, "O3": {"Vzz_1e21_V_per_m2": -15.0, "asymmetry": 0.03, "isotope": "17O", "quadrupole_coupling_size_MHz": 9.31, "highest_NQR_line_MHz": 2.79}, "O4": {"Vzz_1e21_V_per_m2": 15.3, "asymmetry": 0.31, "isotope": "17O", "quadrupole_coupling_size_MHz": 9.46, "highest_NQR_line_MHz": 2.79}}}, "ground_state": {"method": "r²SCAN+rVV10", "program": "dft", "energy_above_hull_meV_per_atom": 224, "magnetic_order": "ferromagnetic", "kind_of_order_is_decided_in_this_method": false}, "notes_on_the_results": {"notes": ["By Löwdin's projections, Cu's d orbitals hold 9.30 electrons, and dxy + dx²−y² − (dxz + dyz)/2 − dz² is −0.55, with z along the axis of Vzz. These counts move charge from anions to cations, so they compare only between sites with like neighbours, and to about 0.03 electron. A positive imbalance makes Vzz more positive, but uneven p orbitals, which aren't counted, often outweigh it.", "Where the asymmetry is near 1, Vzz's sign and axis say little.", "The remaining notes are on the crystal's structure and ground state.", "Its volume ends 5% smaller than in the measured structure from which it began. The calculation leaves out thermal and zero-point expansion.", "The magnetic order is undecided, since the lowest states are too close to rank with confidence."]}, "run_times": {"this_property": ["r²SCAN+rVV10 single point with electric field gradients (73 atoms, 72 k-points, spin-polarised): 3.3 min on 16 vCPUs (Intel Xeon).", "r²SCAN+rVV10 single point (73 atoms, 72 k-points, spin-polarised): 4.4 min on 16 vCPUs (Intel Xeon).", "Together these used 2.0 vCPU-hours."]}}